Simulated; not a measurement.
{"material": "amorphous SiO₂/largely crystalline HfO₂ with an oxide layer of 50% Lu and 50% V", "family": "dipole layers between amorphous silica and largely crystalline hafnia", "design": {"dopant": "V", "codopant": "Lu", "share": 50}, "added_cations_1e14_per_cm2": {"Lu": 3.63, "V": 3.63}, "method": "Learned potentials made this structure. NEP89 quenched the two films, and PET-MAD relaxed them, and then, with every mass set to 25 u, melted the middle of the stack at 5000 K, held it at 3200 K for 4.5 ps, cooled it to 1400 K in 9 ps and then to 100 K, and relaxed it. r²SCAN at 500 eV (PAW, Γ point, dipole correction) then relaxed it for up to 12 steps, towards 0.12 eV/Å. Atoms tagged 0 stayed where the potentials put them, and those tagged 2 moved as one body. The undoped stacks' and crystalline oxides' values were calculated beforehand in the DFT code, with the same PAW files. A threshold shift is the vacuum step of a blank, which is the same stack with a layer of HfO₂, less this stack's.", "check_against_measurements": "This method missed its check: for six elements, differences between mean shifts were 0.32 V off, where 0.25 was allowed and predicting no change gives 0.44. That supports a large change's direction, and not its size. The other quantities are unchecked. No measured shift was compared for Lu. No measured shift was compared for V.", "limits": "There is no silicon channel, gate metal or fixed charge, and the layer was put at the interface by hand. The potentials have no explicit long-range electrostatics. PET-MAD's energies favour large dipoles more than r²SCAN's do, so it probably exaggerates differences between layers. The slab's free faces can set its gap. The melt's height is fixed by an assumed volume for each oxide, which the added thickness mostly repeats.", "note": "This is one small glass. Its step scatters from glass to glass by 0.6 to 1.2 V, depending on the layer, so only the mean of many is a prediction. A state's shares are as the DFT code divides it among the atoms, and another division would give other shares.", "zero_of_the_shifts": "The blank only adds HfO₂ to HfO₂, which should shift nothing, yet its vacuum step lies 0.26 ± 0.05 V from that of the stack with no layer, for an unknown cause. So the zero of these shifts is unsure by about that much, and those from the blank were mostly more negative than the measured ones. This layer's mean shift is negative from the blank and positive from the stack with no layer, so the calculation doesn't show which way it moves a threshold.", "threshold_shift_of_all_cells_V": {"mean": -0.132, "standard_error": 0.076, "cells": 128, "mean_from_the_stack_with_no_layer": 0.132}, "r2SCAN": {"vacuum_step_hafnia_less_silica_eV": -1.389, "slab_gap_eV": 2.343, "highest_filled_state_shares": {"O": 0.95, "Si": 0.0, "Hf": 0.04, "V": 0.0, "Lu": 0.0}, "lowest_empty_state_shares": {"O": 0.29, "Si": 0.01, "Hf": 0.0, "V": 0.69, "Lu": 0.01}, "threshold_shift_V": -0.507, "largest_force_left_eV_per_angstrom": 0.091, "dopants": {"Lu": {"effective_coordination_number": 5.37, "oxygen_bond_angstrom": 2.202, "share_of_its_oxygens_on_Si": 0.29, "share_of_its_oxygens_on_Hf": 0.53}, "V": {"effective_coordination_number": 3.99, "oxygen_bond_angstrom": 1.728, "share_of_its_oxygens_on_Si": 0.24, "share_of_its_oxygens_on_Hf": 0.53}}, "Si_O_Si_bridges": 43, "oxygens_on_one_Si": 10, "O_O_bonds": 0}, "structure_from_the_learned_potentials": {"cell_angstrom": [10.5, 10.5, 30.0], "elements": "O O O O Si Si O Si Si Si Si O O Si O O O O Si O O O Si O O O Si Si O Si Si Si Si O O O O Si O O O Si O Si O O O O Si O O O O O O Si Si O Si O O O O O Si O O O O Si O O Hf O O O O O O O O O O O O O O Hf O Hf O Hf O O Hf O O O O O Hf Hf O Hf O O O O O Hf O Hf Hf Hf O Hf O Hf O Hf O O O O O O Hf Hf Hf O Hf O O O Hf Hf Hf O O O O Hf Hf O V V O O O O O O Lu O O O O Lu O O O O Lu V O Lu V O", "tags": "111001101011111101001001001001000101011101111011100000110100111010100101112111121122211222112212121121212222222112221212121211122212112121121112111111111111111111111111", "positions_angstrom": [[1.05, 3.454, 10.855], [6.729, 6.104, 13.954], [5.823, 10.296, 17.745], [1.158, 9.436, 7.491], [10.282, 9.322, 8.298], [6.337, 5.116, 12.707], [3.479, 9.206, 12.542], [3.871, 9.848, 6.806], [0.374, 3.573, 12.335], [7.702, 5.45, 6.757], [3.832, 0.212, 9.709], [4.734, 7.394, 11.26], [1.324, 6.1, 10.94], [6.383, 6.123, 15.575], [2.951, 5.608, 14.749], [9.655, 2.52, 12.546], [6.388, 6.367, 6.558], [0.812, 9.612, 12.229], [8.786, 3.986, 9.15], [4.925, 8.612, 6.636], [10.158, 4.814, 9.274], [4.45, 1.598, 9.127], [5.206, 7.167, 7.319], [8.64, 9.787, 11.751], [5.641, 7.363, 8.884], [8.546, 9.056, 5.718], [1.735, 6.798, 14.888], [4.771, 2.083, 7.614], [7.656, 3.997, 6.023], [1.096, 4.824, 9.967], [1.164, 9.407, 5.88], [3.706, 4.853, 8.214], [9.131, 0.048, 6.121], [4.712, 5.064, 9.512], [3.899, 6.18, 7.278], [8.224, 3.355, 10.508], [9.299, 10.493, 7.75], [8.103, 2.738, 12.006], [6.131, 9.358, 12.698], [0.49, 6.207, 15.754], [9.624, 7.906, 7.837], [10.04, 9.1, 11.403], [1.23, 6.988, 13.377], [7.479, 10.365, 12.699], [5.014, 9.923, 10.479], [0.422, 7.996, 5.471], [2.644, 0.447, 10.811], [6.566, 5.741, 11.208], [5.437, 6.377, 10.184], [3.931, 3.467, 7.382], [6.352, 2.299, 7.482], [4.395, 0.877, 6.571], [0.125, 0.099, 5.414], [2.744, 9.601, 5.621], [5.914, 9.593, 20.464], [2.282, 10.313, 12.319], [9.46, 7.758, 6.201], [9.77, 7.53, 11.716], [7.792, 2.586, 6.828], [8.871, 6.288, 5.981], [7.274, 3.814, 12.883], [7.258, 1.364, 12.079], [7.448, 5.929, 16.81], [8.246, 1.367, 5.838], [4.851, 8.935, 11.746], [8.867, 2.793, 8.039], [2.218, 0.697, 13.637], [2.251, 5.004, 8.913], [7.91, 5.144, 8.363], [0.34, 6.435, 12.18], [3.472, 9.816, 8.393], [10.433, 9.379, 9.87], [2.236, 2.198, 19.2], [8.564, 7.667, 18.979], [1.56, 9.448, 24.583], [4.441, 0.233, 15.66], [3.387, 7.706, 19.112], [9.163, 4.017, 16.278], [5.708, 4.64, 18.502], [6.803, 5.949, 24.586], [3.338, 9.442, 20.965], [5.852, 2.578, 20.438], [1.875, 7.697, 22.766], [9.618, 9.452, 24.534], [9.614, 5.957, 24.541], [2.774, 9.643, 17.454], [0.503, 9.439, 20.802], [5.655, 0.7, 24.155], [4.405, 4.207, 22.573], [8.247, 5.953, 23.064], [8.491, 9.526, 20.824], [4.777, 7.784, 20.51], [4.405, 0.7, 22.568], [7.13, 4.202, 22.77], [7.204, 6.049, 19.149], [7.129, 0.701, 22.77], [5.414, 2.393, 17.185], [4.361, 5.96, 24.531], [10.436, 0.483, 16.268], [2.359, 8.18, 15.389], [5.659, 4.201, 24.158], [4.964, 0.881, 20.671], [7.129, 7.701, 22.773], [4.714, 4.237, 20.372], [1.878, 0.7, 22.766], [9.657, 0.701, 22.58], [9.617, 2.451, 24.535], [6.804, 9.451, 24.586], [1.875, 4.204, 22.76], [2.993, 9.449, 23.05], [4.362, 9.452, 24.523], [9.932, 0.759, 20.472], [2.046, 9.38, 19.371], [0.412, 0.699, 24.161], [9.656, 4.204, 22.581], [5.654, 7.7, 24.159], [3.301, 2.383, 20.946], [0.413, 4.2, 24.162], [0.487, 5.849, 20.663], [0.41, 7.698, 24.164], [0.897, 7.733, 18.968], [1.559, 5.946, 24.584], [7.898, 1.808, 16.547], [1.56, 2.453, 24.577], [5.826, 5.983, 20.68], [8.685, 2.402, 20.974], [7.183, 3.76, 17.13], [2.995, 5.951, 23.053], [8.245, 9.451, 23.062], [4.362, 2.452, 24.522], [9.667, 4.175, 20.369], [6.803, 2.451, 24.582], [6.014, 7.722, 18.76], [3.101, 4.052, 18.98], [8.247, 2.451, 23.061], [9.957, 7.665, 20.48], [2.994, 2.452, 23.048], [0.359, 4.813, 18.399], [8.223, 4.22, 18.838], [9.657, 7.698, 22.58], [8.458, 5.934, 20.868], [2.016, 6.0, 19.235], [7.386, 9.314, 19.019], [4.404, 7.7, 22.57], [0.166, 4.685, 16.647], [8.902, 0.507, 16.942], [1.739, 3.613, 13.23], [5.626, 7.571, 15.758], [4.723, 4.678, 12.763], [3.8, 0.776, 19.078], [10.134, 5.018, 12.559], [3.281, 5.904, 20.88], [3.806, 7.843, 16.999], [8.052, 9.484, 16.846], [0.571, 2.68, 20.257], [1.004, 0.599, 19.021], [2.891, 5.991, 17.322], [6.334, 9.622, 15.511], [2.868, 1.853, 17.132], [3.808, 3.084, 14.746], [7.78, 10.404, 14.259], [8.8, 0.5, 18.724], [3.718, 4.077, 16.812], [4.527, 0.932, 17.261], [1.402, 3.701, 16.195], [2.034, 0.153, 15.662], [3.308, 4.217, 13.734], [5.639, 4.682, 15.82]]}, "structure_after_r2SCAN": {"cell_angstrom": [10.5, 10.5, 30.0], "elements": "O O O O Si Si O Si Si Si Si O O Si O O O O Si O O O Si O O O Si Si O Si Si Si Si O O O O Si O O O Si O Si O O O O Si O O O O O O Si Si O Si O O O O O Si O O O O Si O O Hf O O O O O O O O O O O O O O Hf O Hf O Hf O O Hf O O O O O Hf Hf O Hf O O O O O Hf O Hf Hf Hf O Hf O Hf O Hf O O O O O O Hf Hf Hf O Hf O O O Hf Hf Hf O O O O Hf Hf O V V O O O O O O Lu O O O O Lu O O O O Lu V O Lu V O", "tags": "111001101011111101001001001001000101011101111011100000110100111010100101112111121122211222112212121121212222222112221212121211122212112121121112111111111111111111111111", "positions_angstrom": [[1.073, 3.488, 10.874], [6.789, 6.124, 13.929], [6.233, 10.416, 17.894], [1.158, 9.436, 7.491], [10.282, 9.322, 8.298], [6.414, 5.141, 12.671], [3.644, 9.234, 12.57], [3.871, 9.848, 6.806], [0.433, 3.603, 12.367], [7.702, 5.45, 6.757], [3.871, 0.2, 9.706], [4.78, 7.378, 11.264], [1.323, 6.131, 10.926], [6.625, 6.13, 15.578], [3.13, 5.641, 14.684], [9.714, 2.55, 12.578], [6.388, 6.367, 6.558], [0.967, 9.589, 12.23], [8.786, 3.986, 9.15], [4.925, 8.612, 6.636], [10.16, 4.811, 9.272], [4.45, 1.598, 9.127], [5.206, 7.167, 7.319], [8.824, 9.919, 11.78], [5.641, 7.363, 8.884], [8.546, 9.056, 5.718], [1.902, 6.81, 14.866], [4.771, 2.083, 7.614], [7.656, 3.997, 6.023], [1.096, 4.842, 9.968], [1.164, 9.407, 5.88], [3.706, 4.853, 8.214], [9.131, 0.048, 6.121], [4.721, 5.062, 9.51], [3.899, 6.18, 7.278], [8.259, 3.344, 10.515], [9.299, 10.493, 7.75], [8.165, 2.748, 12.024], [6.318, 9.312, 12.548], [0.75, 6.198, 15.836], [9.624, 7.906, 7.837], [10.161, 9.136, 11.423], [1.309, 6.991, 13.391], [7.581, 10.372, 12.689], [5.07, 9.895, 10.421], [0.422, 7.996, 5.471], [2.737, 0.457, 10.853], [6.638, 5.752, 11.165], [5.463, 6.368, 10.176], [3.931, 3.467, 7.382], [6.352, 2.299, 7.482], [4.395, 0.877, 6.571], [0.125, 0.099, 5.414], [2.744, 9.601, 5.621], [6.394, 9.637, 20.566], [2.422, 10.306, 12.358], [9.46, 7.758, 6.201], [9.825, 7.584, 11.78], [7.792, 2.586, 6.828], [8.871, 6.288, 5.981], [7.348, 3.845, 12.884], [7.308, 1.385, 12.121], [7.829, 5.91, 16.673], [8.246, 1.367, 5.838], [4.972, 8.929, 11.709], [8.867, 2.793, 8.039], [2.372, 0.694, 13.679], [2.251, 5.004, 8.913], [7.91, 5.144, 8.363], [0.388, 6.466, 12.202], [3.472, 9.816, 8.393], [10.491, 9.362, 9.867], [2.665, 2.271, 19.313], [9.08, 7.705, 19.074], [2.08, 9.477, 24.676], [4.8, 0.267, 15.772], [3.888, 7.726, 19.106], [9.583, 3.981, 16.408], [6.251, 4.701, 18.661], [7.323, 5.979, 24.678], [3.834, 9.457, 21.034], [6.307, 2.572, 20.497], [2.395, 7.727, 22.859], [10.138, 9.482, 24.626], [10.134, 5.986, 24.633], [3.098, 9.667, 17.467], [1.01, 9.466, 20.884], [6.175, 0.73, 24.247], [4.925, 4.237, 22.666], [8.767, 5.983, 23.156], [8.998, 9.549, 20.927], [5.236, 7.807, 20.569], [4.925, 0.73, 22.661], [7.65, 4.232, 22.863], [7.703, 6.096, 19.332], [7.65, 0.731, 22.862], [5.726, 2.472, 17.275], [4.881, 5.989, 24.624], [10.779, 0.635, 16.39], [2.554, 8.178, 15.369], [6.179, 4.231, 24.25], [5.393, 0.89, 20.73], [7.649, 7.731, 22.865], [5.213, 4.263, 20.461], [2.398, 0.73, 22.858], [10.177, 0.731, 22.672], [10.137, 2.481, 24.627], [7.324, 9.481, 24.678], [2.395, 4.233, 22.853], [3.513, 9.479, 23.142], [4.882, 9.482, 24.616], [10.419, 0.8, 20.578], [2.525, 9.424, 19.434], [0.932, 0.729, 24.253], [10.176, 4.233, 22.673], [6.174, 7.73, 24.251], [3.773, 2.411, 21.032], [0.933, 4.23, 24.254], [0.977, 5.862, 20.726], [0.93, 7.728, 24.257], [1.396, 7.749, 19.063], [2.079, 5.976, 24.677], [8.208, 1.873, 16.674], [2.08, 2.483, 24.67], [6.319, 6.018, 20.824], [9.16, 2.442, 21.058], [7.547, 3.87, 17.225], [3.515, 5.981, 23.145], [8.765, 9.481, 23.155], [4.882, 2.482, 24.615], [10.146, 4.194, 20.441], [7.324, 2.481, 24.674], [6.554, 7.763, 18.915], [3.624, 4.085, 19.04], [8.767, 2.481, 23.153], [10.469, 7.7, 20.57], [3.514, 2.482, 23.14], [0.883, 4.682, 18.503], [8.723, 4.321, 18.896], [10.177, 7.728, 22.672], [8.968, 5.966, 20.984], [2.495, 6.004, 19.315], [7.878, 9.346, 19.157], [4.924, 7.729, 22.663], [0.564, 4.662, 16.743], [9.26, 0.619, 17.084], [1.817, 3.631, 13.244], [5.923, 7.598, 15.865], [4.8, 4.705, 12.698], [4.168, 0.781, 19.149], [10.196, 5.048, 12.599], [3.784, 5.954, 20.946], [3.998, 7.826, 16.919], [8.464, 9.564, 16.968], [1.052, 2.703, 20.433], [1.458, 0.652, 19.138], [3.154, 5.969, 17.338], [6.687, 9.646, 15.725], [3.205, 1.91, 17.224], [4.008, 3.108, 14.688], [7.875, 10.391, 14.256], [9.234, 0.587, 18.853], [3.95, 4.048, 16.773], [4.918, 0.98, 17.37], [1.741, 3.684, 16.142], [2.367, 0.309, 15.755], [3.42, 4.223, 13.691], [5.852, 4.735, 15.936]]}, "run_times": ["melt and quench of 2 cells with the learned potential PET-MAD, 64 runs (168 atoms): 2,407 to 5,410 s each on 4 vCPUs (AMD EPYC, Intel Xeon).", "r²SCAN relaxation, 128 runs (168 atoms): 108 to 1,601 s each on 16 vCPUs (AMD EPYC, Intel Xeon).", "HSE06 single point, 4 runs (168 atoms): 664 to 1,218 s each on 16 vCPUs (AMD EPYC, Intel Xeon)."]}